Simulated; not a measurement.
{"subject": "A step of wet etching: the B–O bond of BF₂–OSi(OH)₃, attacked in water by HF with H₃PO₄, with 3 further water molecules", "context": "The cluster is a free molecule that stands for one site of borosilicate glass, with no lattice to hold it. The etchant is met in hot phosphoric acid with a fluoride. Clusters and etchants are crossed systematically, so this needn't be a workable etch, and one step's rate isn't a film's etch rate.", "cluster_smiles": "O[Si](O)(O)[O:2][B:1](F)F", "etchant_smiles": "[FH:3].OP(O)(O)=O", "numbered_atoms": "1 is the centre, 2 leaves it, and 3 or an atom like it attacks. Protons on N, O, S and halogens are free to move, so the names are of the starting forms.", "total_charge": 0, "method": {"search": "A learned potential (OrbMol-v2), with a correction for the solvent that we fitted to DFT, searched at random for the complexes, intermediates and saddles, with protons passing directly or by way of the other molecules. It kept only paths on which the named etchant breaks the named bond, though a water may bind the centre too, and which leave the cluster's other bonds whole. So an attack by another of the molecules, on another bond or on a capping group may be faster. Most of that search ran on a quicker network that we taught to copy the potential, which then refined the lowest. All structures are closed shells, so no path by way of radicals, or of the solid's own electrons and holes, was searched.", "structures_and_vibrations": "B3LYP-D4 in PySCF, in a C-PCM continuum of water with SMD's radii (but at least 2 Å for metals), then converged the lowest candidates, followed each saddle downhill to both its ends by relaxations in short steps, and gave the vibrations, by differences of its forces. Its basis is def2-SVP on H to F, and def2-TZVP on heavier atoms without the main groups' f functions, with diffuse functions on N, chalcogens and halogens. Every structure, vibration and energy here is from DFT or beyond. ", "energies": "Final energies are single points by PySCF, in the def2-TZVPD basis with density fitting, in SMD's continuum of water at 25 °C, with SMD18's radii for Br and I and at least 2 Å for each metal. Elements past Kr have def2's scalar-relativistic core potentials, and there is no other relativity, no spin–orbit coupling and no counterpoise correction. The second continuum is C-PCM, with 1.2 times the van der Waals radii (1.32 Å for H, and at least 2.4 Å for metals) and no surface tensions. The values in a vacuum are on the same structures. There most ions with two or more negative charges don't bind their last electrons, which only the basis holds in. CCSD(T) is a composite estimate of its basis limit in a vacuum, with ωB97M-V's solvation energy added: Hartree–Fock in quadruple zeta, MP2's correlation extrapolated from triple and quadruple zeta (both by PySCF), and Psi4's DLPNO-CCSD(T) less its local MP2 in triple zeta, with its normal cut-offs, but for a tight one on pairs and looser ones on triples. The bases are jun-cc-pV(n+d)Z for H, B to F and Al to Cl, cc-pwCVnZ for the d block, and aug-cc-pwCVnZ less its highest diffuse shell for the heavier p block, with core potentials from Cu on. The d block's outer cores and the heavier p block's d shells are correlated, and other cores are frozen. On 14 small reactions of ours, the local approximation was 0.014 eV (0.6% of their mean size) from canonical CCSD(T) on average, and at most 0.04 eV (3%), and bound every complex a little too weakly.", "charges_and_bond_orders": "Charges, Wiberg's bond orders (both in intrinsic atomic orbitals) and frontier levels are ωB97M-V's in SMD. Atoms are numbered by their lines in that point's own structure, and angles are in degrees.", "free_energies": "A free energy adds to each method's energy the zero-point and thermal terms of a rigid rotor and harmonic oscillator, with Grimme's free-rotor entropy for soft modes, at 1 mol/L. Each state is the lowest arrangement that was found for it, with no symmetry number or entropy of conformers, so values are for one bond. Changes of conformer and of hydrogen bonds, the moves of protons away from an intermediate's centre or within the reactants' and products' complexes, and a metal's uptake of water are all taken to be fast.", "barriers_and_rates": "The barrier is the largest rise in free energy along the path, from the separate reactants, their complex, or any intermediate that is reached before that rise's top. B3LYP-D4, with estimated thermal terms, judges which minima off the path are so reached. But where such a minimum seemed deep enough to raise the barrier, and its way in lay within about 30 kJ/mol of that top, ωB97M-V at 25 °C settles it for all methods. Every method's barrier is along the path that is lowest by ωB97M-V, which needn't be its own lowest. Rates are Eyring's, with no tunnelling or recrossing. The continuum is that of pure water at 25 °C at every temperature, which is a rough stand-in for a hot or concentrated bath, and its own entropy is counted in the energy. Bringing molecules together costs a gas's entropy here, so a barrier from the separate reactants probably grows too fast with temperature, by roughly 15 kJ/mol in 100 K, and these rates give no reliable activation energy."}, "known_errors": "These calculations missed their check against measurements, in every method. On 31 measured rates of molecules in water, ωB97M-V's barriers are 13 kJ/mol (17%) off on average, which is over a hundredfold in rate. It orders 49 of 53 clearly different pairs of molecules' rates rightly, but its differences are about as far off as the measured ones are large. Against 19 etch rates of Si, Ge and their compounds, each taken as one site's barrier, it's 27 kJ/mol (30%) off, and orders only 16 of 21 clear pairs rightly, so it doesn't predict selectivities. Its 22 activation energies are 30 kJ/mol (51%) too low on average. No molecule tested an oxidation, fluoride's attack on Si, or any bond of Si or Ge but Si–O, and nothing tested HfO₂, ZrO₂, a low-k film or any III–V compound but AlN. For four reactions of fluoroborates, ωB97M-V's barriers are 16 kJ/mol (17%) off on average. In our own tests, three new searches in place of the one, with an earlier and less thorough way of following them up, moved 102 barriers by 4 kJ/mol (6%) on average, 13 of them by over 10, and by at most 26. Converging and vibrating the structures again in a triple-zeta basis on every atom moved 21 smaller cases' barriers by 1.2 kJ/mol (1.4%) on average, and by at most 4. The forces leave out the grid's response. Adding it, on a finer grid, moved 34 structures' free energies by 0.3 kJ/mol on average (0.4% of a typical barrier), and by at most 3.", "separate_reactants": {"about": "The zero of every level is the cluster alone at 1 mol/L, and the etchant together with its waters at 1 mol/L, each in the continuum. That leaves out the coming together of HF and H₃PO₄ from a dilute bath, whose free energy is +3 kJ/mol by ωB97M-V at 1 mol/L, from three waters round each.", "cluster": {"centre": "B6", "centre's_charge": 1.18, "centre's_neighbours": [{"atoms": "B6–O5", "group": "O(Si), which leaves", "length_ang": 1.337, "bond_order": 1.03, "charge": -0.87, "hydrogen_bonds_accepted": 0}, {"atoms": "B6–F7", "group": "F", "length_ang": 1.334, "bond_order": 0.87, "charge": -0.44, "hydrogen_bonds_accepted": 0, "angle_from_the_leaving_atom": 121}, {"atoms": "B6–F8", "group": "F", "length_ang": 1.338, "bond_order": 0.86, "charge": -0.44, "hydrogen_bonds_accepted": 0, "angle_from_the_leaving_atom": 123}], "highest_filled_eV": -11.896, "lowest_empty_eV": 0.485}, "etchant_with_its_waters": {"molecules": "H₃PO₄ + HF + 3 H₂O", "highest_filled_eV": -11.449}}, "mechanism": "associative: the centre takes a new group, and the bond breaks afterwards", "lowest_path_found": [{"point": "the reactants' complex", "molecules": "BSiH₃O₄F₂ + H₃PO₄ + F⁻ + H₃O⁺ + 2 H₂O", "free_energy_at_25_C_kJ_per_mol": {"ωB97M-V": 17.3, "PBE0-D3(BJ)": 11.7, "r²SCAN-D4": 5.1, "LC-ωPBE-D3(BJ)": 17.1}, "energy_without_thermal_terms_by_ωB97M-V_kJ_per_mol": -48.3, "centre": "B6", "centre's_charge": 1.12, "centre's_neighbours": [{"atoms": "B6–O5", "group": "O(Si), which leaves", "length_ang": 1.338, "bond_order": 1.03, "charge": -0.87, "hydrogen_bonds_accepted": 0}, {"atoms": "B6–F7", "group": "F", "length_ang": 1.341, "bond_order": 0.85, "charge": -0.44, "hydrogen_bonds_accepted": 0, "angle_from_the_leaving_atom": 123}, {"atoms": "B6–F8", "group": "F", "length_ang": 1.339, "bond_order": 0.85, "charge": -0.44, "hydrogen_bonds_accepted": 0, "angle_from_the_leaving_atom": 120}]}, {"point": "saddle 1", "what": "Between the two ends of its descents, B6–F9 forms, H24 moves from O13 to O16 and H30 moves from F9 to O12.", "unstable_mode_per_cm": "150i", "that_mode_mostly_changes": ["B6–F9"], "free_energy_at_25_C_kJ_per_mol": {"ωB97M-V": 16.9, "PBE0-D3(BJ)": 15.0, "r²SCAN-D4": 7.6, "LC-ωPBE-D3(BJ)": 19.5, "ωB97M-V in C-PCM": 15.1}, "energy_without_thermal_terms_by_ωB97M-V_kJ_per_mol": -44.6, "note": "By ωB97M-V, with the thermal terms, it lies under a neighbouring minimum, and so is no barrier from that side.", "centre": "B6", "centre's_charge": 1.1, "centre's_neighbours": [{"atoms": "B6–O5", "group": "O(Si), which leaves", "length_ang": 1.351, "bond_order": 0.98, "charge": -0.88, "hydrogen_bonds_accepted": 0}, {"atoms": "B6–F7", "group": "F", "length_ang": 1.347, "bond_order": 0.84, "charge": -0.45, "hydrogen_bonds_accepted": 0, "angle_from_the_leaving_atom": 122}, {"atoms": "B6–F8", "group": "F", "length_ang": 1.355, "bond_order": 0.81, "charge": -0.45, "hydrogen_bonds_accepted": 1, "angle_from_the_leaving_atom": 118}, {"atoms": "B6–F9", "group": "FH", "length_ang": 2.049, "bond_order": 0.21, "charge": -0.49, "hydrogen_bonds_accepted": 0, "angle_from_the_leaving_atom": 101}], "other_changing_bonds": [{"atoms": "F9–H30", "length_ang": 1.04, "bond_order": 0.51}, {"atoms": "O12–H30", "length_ang": 1.344, "bond_order": 0.29}, {"atoms": "O13–H24", "length_ang": 1.047, "bond_order": 0.61}, {"atoms": "O16–H24", "length_ang": 1.471, "bond_order": 0.22}]}, {"point": "intermediate 1", "what": "an adduct", "molecules": "BSiH₃O₄F₃⁻ + H₃PO₄ + H₃O⁺ + 2 H₂O", "free_energy_at_25_C_kJ_per_mol": {"ωB97M-V": -42.5, "PBE0-D3(BJ)": -46.3, "r²SCAN-D4": -50.6, "LC-ωPBE-D3(BJ)": -44.5, "ωB97M-V in C-PCM": -35.1}, "energy_without_thermal_terms_by_ωB97M-V_kJ_per_mol": -122.3, "centre": "B6", "centre's_charge": 1.06, "centre's_neighbours": [{"atoms": "B6–O5", "group": "O(Si), which leaves", "length_ang": 1.461, "bond_order": 0.73, "charge": -0.9, "hydrogen_bonds_accepted": 1}, {"atoms": "B6–F7", "group": "F", "length_ang": 1.406, "bond_order": 0.73, "charge": -0.52, "hydrogen_bonds_accepted": 0, "angle_from_the_leaving_atom": 110}, {"atoms": "B6–F8", "group": "F", "length_ang": 1.406, "bond_order": 0.73, "charge": -0.51, "hydrogen_bonds_accepted": 0, "angle_from_the_leaving_atom": 111}, {"atoms": "B6–F9", "group": "F", "length_ang": 1.433, "bond_order": 0.68, "charge": -0.49, "hydrogen_bonds_accepted": 1, "angle_from_the_leaving_atom": 109}]}, {"point": "saddle 2", "what": "Between the two ends of its descents, H24 moves from O16 to O5.", "unstable_mode_per_cm": "300i", "that_mode_mostly_changes": ["O16–H24", "O5–H24"], "free_energy_at_25_C_kJ_per_mol": {"ωB97M-V": -30.1, "PBE0-D3(BJ)": -31.2, "r²SCAN-D4": -39.1, "LC-ωPBE-D3(BJ)": -32.0, "ωB97M-V in C-PCM": -20.8}, "energy_without_thermal_terms_by_ωB97M-V_kJ_per_mol": -91.1, "note": "By ωB97M-V, with the thermal terms, it lies under a neighbouring minimum, and so is no barrier from that side.", "centre": "B6", "centre's_charge": 1.08, "centre's_neighbours": [{"atoms": "B6–O5", "group": "OH(Si), which leaves", "length_ang": 1.506, "bond_order": 0.64, "charge": -0.8, "hydrogen_bonds_accepted": 0}, {"atoms": "B6–F7", "group": "F", "length_ang": 1.392, "bond_order": 0.75, "charge": -0.5, "hydrogen_bonds_accepted": 0, "angle_from_the_leaving_atom": 108}, {"atoms": "B6–F8", "group": "F", "length_ang": 1.414, "bond_order": 0.71, "charge": -0.49, "hydrogen_bonds_accepted": 1, "angle_from_the_leaving_atom": 109}, {"atoms": "B6–F9", "group": "F", "length_ang": 1.396, "bond_order": 0.74, "charge": -0.5, "hydrogen_bonds_accepted": 0, "angle_from_the_leaving_atom": 108}], "other_changing_bonds": [{"atoms": "O5–H24", "length_ang": 1.141, "bond_order": 0.47}, {"atoms": "O16–H24", "length_ang": 1.291, "bond_order": 0.34}], "other_imaginary_modes_counted_as_real_per_cm": ["19i"]}, {"point": "intermediate 2", "what": "an adduct", "molecules": "BSiH₄O₄F₃ + H₃PO₄ + 3 H₂O", "free_energy_at_25_C_kJ_per_mol": {"ωB97M-V": -26.2, "PBE0-D3(BJ)": -26.9, "r²SCAN-D4": -35.2, "LC-ωPBE-D3(BJ)": -26.5, "ωB97M-V in C-PCM": -14.4}, "energy_without_thermal_terms_by_ωB97M-V_kJ_per_mol": -96.6, "centre": "B6", "centre's_charge": 1.09, "centre's_neighbours": [{"atoms": "B6–O5", "group": "OH(Si), which leaves", "length_ang": 1.51, "bond_order": 0.63, "charge": -0.78, "hydrogen_bonds_accepted": 0}, {"atoms": "B6–F7", "group": "F", "length_ang": 1.387, "bond_order": 0.76, "charge": -0.5, "hydrogen_bonds_accepted": 0, "angle_from_the_leaving_atom": 108}, {"atoms": "B6–F8", "group": "F", "length_ang": 1.417, "bond_order": 0.7, "charge": -0.48, "hydrogen_bonds_accepted": 2, "angle_from_the_leaving_atom": 109}, {"atoms": "B6–F9", "group": "F", "length_ang": 1.391, "bond_order": 0.75, "charge": -0.49, "hydrogen_bonds_accepted": 0, "angle_from_the_leaving_atom": 108}]}, {"point": "held point 1", "what": "No lower saddle was found for this part, in which B6–O5 breaks. In its place this is the structure relaxed with O5–B6 held apart, from which DFT falls to the bonded side when it's let go.", "force_left_on_that_bond_eV_per_ang": 0.12, "free_energy_at_25_C_kJ_per_mol": {"ωB97M-V": 39.2, "PBE0-D3(BJ)": 39.8, "r²SCAN-D4": 35.5, "LC-ωPBE-D3(BJ)": 43.4, "ωB97M-V in C-PCM": 48.1}, "energy_without_thermal_terms_by_ωB97M-V_kJ_per_mol": -21.9, "centre": "B6", "centre's_charge": 1.25, "centre's_neighbours": [{"atoms": "B6–O5", "group": "OH(Si), which leaves", "length_ang": 3.096, "bond_order": 0.03, "charge": -0.91, "hydrogen_bonds_accepted": 0}, {"atoms": "B6–F7", "group": "F", "length_ang": 1.319, "bond_order": 0.89, "charge": -0.42, "hydrogen_bonds_accepted": 0, "angle_from_the_leaving_atom": 88}, {"atoms": "B6–F8", "group": "F", "length_ang": 1.321, "bond_order": 0.89, "charge": -0.42, "hydrogen_bonds_accepted": 0, "angle_from_the_leaving_atom": 91}, {"atoms": "B6–F9", "group": "F", "length_ang": 1.318, "bond_order": 0.89, "charge": -0.42, "hydrogen_bonds_accepted": 0, "angle_from_the_leaving_atom": 93}], "other_imaginary_modes_counted_as_real_per_cm": ["16i"]}, {"point": "the products' complex", "molecules": "SiH₄O₄ + BHOF₃⁻ + H₃PO₄ + H₃O⁺ + H₂O", "free_energy_at_25_C_kJ_per_mol": {"ωB97M-V": -32.1, "PBE0-D3(BJ)": -36.3, "r²SCAN-D4": -40.4, "LC-ωPBE-D3(BJ)": -34.7, "ωB97M-V in C-PCM": -26.3}, "energy_without_thermal_terms_by_ωB97M-V_kJ_per_mol": -105.6, "centre": "B6", "centre's_charge": 1.08, "centre's_neighbours": [{"atoms": "B6–O5", "group": "OH(Si), which leaves", "length_ang": 5.392, "bond_order": 0, "charge": -0.93, "hydrogen_bonds_accepted": 0}, {"atoms": "B6–F7", "group": "F", "length_ang": 1.403, "bond_order": 0.74, "charge": -0.51, "hydrogen_bonds_accepted": 0}, {"atoms": "B6–F8", "group": "F", "length_ang": 1.431, "bond_order": 0.67, "charge": -0.49, "hydrogen_bonds_accepted": 1}, {"atoms": "B6–F9", "group": "F", "length_ang": 1.433, "bond_order": 0.68, "charge": -0.5, "hydrogen_bonds_accepted": 1}, {"atoms": "B6–O17", "group": "OH", "length_ang": 1.439, "bond_order": 0.79, "charge": -0.75, "hydrogen_bonds_accepted": 1}]}], "barrier": {"at_25_C_kJ_per_mol": {"ωB97M-V": 81.7, "PBE0-D3(BJ)": 86.1, "r²SCAN-D4": 86.1, "LC-ωPBE-D3(BJ)": 87.9, "ωB97M-V in C-PCM": 83.2}, "range_over_the_methods_kJ_per_mol": 6.2, "that_range_as_percent_of_ωB97M-V's_barrier": 8, "by_ωB97M-V_it_runs": "from intermediate 1 to held point 1", "its_parts_by_ωB97M-V_kJ_per_mol": {"energy_in_a_vacuum": 86.3, "the_continuum": 14.1, "zero_point_energy": -9.5, "thermal_enthalpy": 6.0, "minus_T_times_entropy": -15.2}, "the_same_rise_by_the_structures'_B3LYP-D4_kJ_per_mol": 93.9}, "rates": [{"celsius": 25, "barrier_by_ωB97M-V_kJ_per_mol": 81.7, "log10_of_the_rate_per_second_with_1_mol_per_L_of_etchant_with_its_parts_together": {"ωB97M-V": -1.5, "PBE0-D3(BJ)": -2.3, "r²SCAN-D4": -2.3, "LC-ωPBE-D3(BJ)": -2.6, "ωB97M-V in C-PCM": -1.8}}, {"celsius": 80, "barrier_by_ωB97M-V_kJ_per_mol": 79.7, "log10_of_the_rate_per_second_with_1_mol_per_L_of_etchant_with_its_parts_together": {"ωB97M-V": 1.1, "PBE0-D3(BJ)": 0.4, "r²SCAN-D4": 0.4, "LC-ωPBE-D3(BJ)": 0.2, "ωB97M-V in C-PCM": 0.8}}, {"celsius": 160, "barrier_by_ωB97M-V_kJ_per_mol": 76.9, "log10_of_the_rate_per_second_with_1_mol_per_L_of_etchant_with_its_parts_together": {"ωB97M-V": 3.7, "PBE0-D3(BJ)": 3.1, "r²SCAN-D4": 3.1, "LC-ωPBE-D3(BJ)": 2.9, "ωB97M-V in C-PCM": 3.5}}], "net_reaction": {"about": "That bond's reaction with the neutral reagent, between separate molecules in the continuum with no explicit water, each at 1 mol/L but for water, which is pure. Against eight measured equilibria, ωB97M-V's net reactions are 28 kJ/mol (109%) too favourable for the four in which HF replaces a borate's OH, and 6 (47%) off on average for the rest. Against the NBS tables (Wagman et al., J. Phys. Chem. Ref. Data 11, Suppl. 2, 1982), ωB97M-V in SMD hydrates a lone HF 14 kJ/mol (43%) too weakly, and a water 4 kJ/mol (16%) too strongly, which by itself makes the side with HF too high.", "smiles": "F + O[Si](O)(O)OB(F)F >> FB(F)F + O[Si](O)(O)O", "free_energy_at_25_C_kJ_per_mol": {"ωB97M-V": -12.2, "PBE0-D3(BJ)": -12.0, "r²SCAN-D4": -15.0, "LC-ωPBE-D3(BJ)": -10.8, "CCSD(T)": -12.9, "ωB97M-V in C-PCM": -6.5}, "energy_without_thermal_terms_by_ωB97M-V_kJ_per_mol": -4.2}, "other_saddles_or_held_points": {"about": "These are the structures' own B3LYP-D4 energies, with no thermal terms, above the reactants' complex. None is on the paths above.", "list": [{"between": ["the products' complex", "intermediate 1"], "is_a_saddle": false, "energy_kJ_per_mol": 50.8, "changing_bonds_ang": ["O–B 3.10"]}]}, "starts_in_the_search": 7820, "doubts": ["Some of these results are doubtful; see the notes after them."], "series": ["B–OSi(OH)₃, with OH or F on the centre, in which what changes is the number of F groups on the centre", "BF₂–OSi(OH)₃ with each etchant"], "structures_ang": {"the separate cluster": ["O -1.781 0.660 1.053", "Si -0.411 -0.077 0.591", "O 0.725 0.113 1.736", "O -0.546 -1.670 0.285", "O -0.028 0.740 -0.793", "B 0.957 0.749 -1.697", "F 0.916 1.581 -2.739", "F 2.023 -0.056 -1.617", "H -2.229 0.372 1.863", "H 1.533 -0.423 1.716", "H -1.158 -1.988 -0.396"], "the reactants' complex": ["O 0.176 -1.217 2.456", "Si 0.623 0.300 2.824", "O 0.662 0.467 4.445", "O 2.097 0.744 2.333", "O -0.462 1.365 2.157", "B -1.767 1.437 1.868", "F -2.645 0.481 2.204", "F -2.281 2.566 1.362", "F 2.500 0.836 -0.210", "O -2.944 -1.530 -0.408", "P -1.530 -0.981 -0.824", "O -1.551 0.536 -0.483", "O -1.459 -1.156 -2.379", "O -0.477 -1.757 -0.098", "O 1.941 -1.338 -1.038", "O 0.937 -0.931 -3.471", "O 0.365 1.958 -1.223", "H -0.088 -1.438 1.527", "H -0.076 0.126 4.973", "H 2.283 0.802 1.355", "H 0.264 2.858 -0.876", "H -3.714 -1.048 -0.757", "H -0.737 1.131 -0.803", "H 1.707 -1.214 -2.003", "H 1.059 -1.564 -0.605", "H 2.225 -0.363 -0.661", "H -0.557 -1.057 -2.817", "H 1.120 -0.052 -3.843", "H 1.124 -1.564 -4.185", "H 1.204 1.602 -0.820"], "saddle 1": ["O 0.139 0.957 -3.626", "Si -0.103 0.543 -2.071", "O -1.552 -0.189 -1.950", "O 1.140 -0.425 -1.653", "O -0.022 1.847 -1.076", "B -0.792 2.774 -0.465", "F -2.046 3.046 -0.877", "F -0.178 3.756 0.238", "F -1.361 1.744 1.213", "O -1.863 -2.110 2.812", "P -1.008 -1.727 1.545", "O -1.596 -0.582 0.756", "O -0.924 -3.019 0.694", "O 0.351 -1.378 2.205", "O 2.084 -0.104 0.828", "O 0.505 -3.075 -1.377", "O 2.183 2.467 1.551", "H -0.584 1.361 -4.129", "H -1.776 -0.475 -1.035", "H 1.553 -0.285 -0.756", "H 0.773 -2.143 -1.571", "H -2.778 -2.393 2.633", "H 2.080 2.571 2.510", "H -0.350 -3.019 -0.181", "H 2.127 0.858 1.102", "H 1.043 -0.858 1.648", "H 2.976 -0.464 0.962", "H -0.004 -3.366 -2.151", "H 1.444 2.967 1.166", "H -1.461 0.721 1.056"], "intermediate 1": ["O 1.785 -0.683 -1.635", "Si 0.302 -1.325 -1.786", "O -0.021 -2.484 -0.651", "O 0.196 -2.074 -3.230", "O -0.801 -0.151 -1.536", "B -2.247 -0.139 -1.743", "F -2.573 0.619 -2.882", "F -2.758 -1.442 -1.880", "F -2.871 0.479 -0.611", "O 0.026 2.237 -0.821", "P 0.986 2.232 0.419", "O 1.624 3.671 0.465", "O 1.982 1.121 0.353", "O 0.138 2.266 1.728", "O 2.117 -0.813 2.226", "O -1.693 0.405 1.818", "O -0.196 -1.727 1.863", "H 1.938 -0.021 -0.914", "H 0.430 -3.341 -0.716", "H 0.537 -1.627 -4.020", "H -2.181 0.431 0.963", "H -0.291 1.327 -1.124", "H 0.767 -1.358 2.066", "H 2.140 -0.045 1.599", "H 2.342 3.828 -0.173", "H 2.256 -0.440 3.111", "H -0.174 -2.066 0.914", "H -2.357 0.494 2.520", "H -0.583 1.558 1.802", "H -0.823 -0.930 1.875"], "saddle 2": ["O 1.396 3.587 1.192", "Si 1.054 2.096 0.662", "O 2.262 1.139 1.157", "O 0.798 2.108 -0.942", "O -0.339 1.490 1.406", "B -1.752 1.937 1.142", "F -2.491 1.753 2.308", "F -2.297 1.155 0.098", "F -1.719 3.278 0.755", "O 1.869 -2.882 -1.503", "P 0.955 -1.846 -0.733", "O -0.369 -2.652 -0.663", "O 1.513 -1.405 0.579", "O 0.758 -0.590 -1.655", "O -2.233 -1.593 0.703", "O -0.175 -0.667 2.510", "O -0.204 -0.917 -4.002", "H 0.849 4.338 0.919", "H 2.164 0.178 0.945", "H 0.722 1.219 -1.351", "H 0.496 -1.127 1.935", "H 2.785 -2.588 -1.658", "H -2.378 -0.683 0.377", "H -0.265 0.505 1.976", "H -1.143 -2.217 -0.126", "H -1.801 -1.457 1.568", "H 0.163 -1.705 -4.435", "H 0.182 -0.634 3.412", "H 0.364 -0.755 -2.590", "H -1.164 -1.066 -3.984"], "intermediate 2": ["O 1.239 3.536 1.171", "Si 1.134 2.051 0.539", "O 2.238 1.138 1.283", "O 1.245 2.117 -1.078", "O -0.357 1.335 0.938", "B -1.736 1.793 0.525", "F -2.550 1.803 1.649", "F -2.257 0.879 -0.425", "F -1.606 3.053 -0.047", "O 2.541 -2.757 -1.254", "P 1.373 -1.889 -0.638", "O 0.110 -2.800 -0.690", "O 1.789 -1.461 0.729", "O 1.137 -0.676 -1.598", "O -2.003 -1.907 0.428", "O -0.293 -0.718 2.302", "O -1.080 -0.271 -2.722", "H 0.767 4.277 0.761", "H 2.211 0.163 1.104", "H 1.297 1.245 -1.516", "H 0.512 -1.163 1.936", "H 2.421 -3.026 -2.182", "H -2.280 -1.090 -0.023", "H -0.345 0.462 1.581", "H -0.758 -2.429 -0.263", "H -1.631 -1.588 1.276", "H -1.584 -1.072 -2.937", "H -0.155 -0.594 3.255", "H 0.216 -0.593 -2.076", "H -1.594 0.182 -2.027"], "held point 1": ["O 0.452 2.577 1.684", "Si -0.310 1.471 2.651", "O -0.044 1.805 4.227", "O -1.885 1.570 2.274", "O 0.301 -0.029 2.455", "B 2.966 0.051 0.882", "F 3.020 -1.262 1.008", "F 3.514 0.821 1.805", "F 2.394 0.594 -0.173", "O -1.056 0.451 -1.838", "P -1.662 -0.515 -0.767", "O -2.344 -1.650 -1.605", "O -0.458 -1.140 0.043", "O -2.627 0.102 0.178", "O -0.749 -2.883 -3.304", "O 1.266 -2.285 -1.478", "O 0.009 2.639 -1.035", "H 1.397 2.745 1.824", "H -0.142 2.715 4.542", "H -2.210 1.049 1.490", "H 0.674 -2.615 -2.192", "H -0.632 1.321 -1.490", "H 0.156 2.646 -0.059", "H 0.272 -1.596 -0.518", "H -0.684 -2.458 -4.175", "H 0.058 -0.508 1.631", "H -1.764 -2.122 -2.282", "H 1.666 -3.074 -1.082", "H -0.588 3.384 -1.210", "H -0.991 -3.806 -3.485"], "the products' complex": ["O 1.971 -1.240 -0.203", "Si 2.344 0.205 0.463", "O 3.967 0.185 0.599", "O 1.779 1.438 -0.484", "O 1.689 0.435 1.929", "B -1.087 -1.136 -2.419", "F -1.484 -1.494 -3.717", "F -1.998 -1.715 -1.481", "F 0.206 -1.709 -2.186", "O -0.976 0.863 1.674", "P -1.440 2.000 0.816", "O -0.255 2.894 0.314", "O -2.351 2.951 1.672", "O -2.306 1.563 -0.398", "O 0.593 -2.881 1.541", "O -1.526 -1.583 1.133", "O -1.087 0.286 -2.200", "H 1.314 -1.306 -0.930", "H 4.409 0.886 1.102", "H 1.975 1.461 -1.434", "H -1.812 1.040 -1.144", "H 0.715 0.596 1.966", "H 0.540 2.390 -0.042", "H -2.742 3.714 1.209", "H 0.535 -3.804 1.248", "H 1.222 -2.439 0.923", "H -1.324 -0.605 1.355", "H -0.661 -2.149 1.310", "H -0.491 0.785 -2.776", "H -1.719 -1.630 0.162"]}, "notes_on_the_results": {"doubts": ["The highest point of the climb is held point 1, and no saddle, so the barrier is only a rough one."]}, "run_times": ["search by a learned potential (OrbMol-v2) plus a model of solvation (30 atoms): 667 s on 32 vCPUs (AMD EPYC).", "convergence of saddles, with the descents to their ends, by B3LYP-D4 in C-PCM water, in PySCF, 4 runs (30 atoms): 892 to 1,886 s each on 16 vCPUs (AMD EPYC, Intel Xeon).", "relaxation of the lowest candidates by B3LYP-D4 in C-PCM water, in PySCF, 5 runs (30 atoms): 650 to 793 s each on 16 vCPUs (AMD EPYC).", "vibrations by B3LYP-D4 in C-PCM water, in PySCF, 7 runs (30 atoms): 826 to 1,771 s each on 32 vCPUs (AMD EPYC, Intel Xeon).", "def2-TZVPD single points in PySCF, in four functionals in SMD water, and in ωB97M-V also in C-PCM and a vacuum, 8 runs (30 atoms): 1,205 to 1,617 s each on 8 vCPUs (AMD EPYC, Intel Xeon).", "search by a learned potential (OrbMol-v2) plus a model of solvation, 2 runs (11 to 19 atoms): 91 to 689 s each on 16 vCPUs (AMD EPYC, Intel Xeon).", "relaxation of the lowest candidates by B3LYP-D4 in C-PCM water, in PySCF, 4 runs (2 to 11 atoms): 12 to 232 s each on 4 vCPUs (AMD EPYC).", "vibrations by B3LYP-D4 in C-PCM water, in PySCF, 4 runs (2 to 11 atoms): 7 to 215 s each on 4 vCPUs (AMD EPYC).", "relaxation of the lowest candidates by B3LYP-D4 in C-PCM water, in PySCF (19 atoms): 320 s on 8 vCPUs (AMD EPYC).", "vibrations by B3LYP-D4 in C-PCM water, in PySCF (19 atoms): 299 s on 16 vCPUs (AMD EPYC).", "search by a learned potential (OrbMol-v2) plus a model of solvation, 3 runs (2 to 9 atoms): 11 to 208 s each on 4 vCPUs (AMD EPYC).", "def2-TZVPD single points in PySCF, in four functionals in SMD water, and in ωB97M-V also in C-PCM and a vacuum, 5 runs (2 to 19 atoms): 11 to 360 s each on 4 vCPUs (AMD EPYC, Intel Xeon)."]}